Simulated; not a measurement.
{"defect": "N in place of O", "place": "1.0 Å into the amorphous Al₂O₃ from interface 1, the Ga face, (0001), of Al₀.₂₅Ga₀.₇₅N under Al₂O₃", "stack": "Al₂O₃ on Al₀.₂₅Ga₀.₇₅N(0001)", "series": ["N on the O site of amorphous Al₂O₃ in a stack of Al₂O₃ on Al₀.₂₅Ga₀.₇₅N(0001), by its depth at interface 1, the Ga face, (0001), of Al₀.₂₅Ga₀.₇₅N under Al₂O₃"], "model": "The clean cell has 285 atoms and is 11.5 × 11.5 Å in the plane. It repeats 13 Å of Al₀.₂₅Ga₀.₇₅N and 11 Å of amorphous Al₂O₃, with no vacuum. The cell is a periodic stack of 13 Å of Al₀.₂₅Ga₀.₇₅N(0001), at GaN's r²SCAN lattice in the plane, and 11 Å of amorphous Al₂O₃, of about 3.2 g/cm³. The alloy's Al atoms lie at random, while its band edges are those of an ordered crystal. The channel's two faces have 12 N–Al, 10 Ga–O, 4 Al–O, 3 N–H and 1 Ga–H bonds. The film has just enough oxygen to close every shell. The learned potentials NEP89 and PET-MAD melted the film and cooled it over about 110 ps, with restraints that kept the faces' chosen bonds, the layers and a small dipole, and hindered its crystallising. It was chosen from several such quenches for a clean gap and a weak field in the channel, in r²SCAN, as Al₂O₃ on GaN(0001), whose elements were then changed. r²SCAN made and undid 24 defects in it, to let it settle, and relaxed its atoms and its period. A real interface has many local structures, and this is only one model. The disorder of so small a cell leaves a built-in field of about 0.6 V/nm in the film, in HSE06, which shifts its levels with depth. The Al₂O₃ has partly ordered, following the crystal, with its O in five planes, so it is no true glass, though its band edges are taken as the glass's.", "method": "Plane-wave PAW DFT in our DFT code, with waves that fade out about a cutoff of 510 eV and end at 561, the one k-point (¼, ¼, ¼) and 0.01 eV of Gaussian smearing. The meta-GGA r²SCAN and the screened hybrid HSE06 each relaxed all the atoms, at a fixed lattice. The learned potential PET-MAD, which knows no charge, relaxed 48 starts near this site and proposed 13 forms. Rough neutral single points, and then the relaxed states' orbitals, suggested which charges could be stable with the Fermi level between about -0.3 and 5.1 eV on HSE06's scale below. No charge past ±4 was tried, nor past ±2 in a cell that differs from the clean one only by an O atom or an added H. This case is an exception, as its search went on to +5. r²SCAN relaxed the likeliest forms, and some that were built by rule, with the charge +5, +4, +3, +2, +1, 0 or −1. In each charge that it held, it also relaxed any new form among the lowest two that another learned potential found from those forms and 32 or more distortions. That search had two rounds, whose starts and forms are counted together, repeats included. The second had more and other distortions, and handed up to twice as many forms to r²SCAN. In the end, in the model of the images, one Gaussian and its dipole were replaced, unless that gave a lower energy, by three Gaussian charges of either sign, at the defect's centre and 4 Å above and below it, which add up to its own and are fitted to the far atoms' potential. The forms were then ranked again. HSE06 relaxed the lowest of them and further starts, with the charge +5, +4, +3, +2, +1, 0 or −1. Each charge's lowest state was then solved again, in every functional, with a free spin and a search for lower electronic states. A charge counts only if it stays at the defect. Its periodic images are removed by this study's own solution of Komsa and Pasquarello's model, with a Gaussian charge and a fitted dipole between layers of calculated permittivity, lined up at the far atoms. As a check, HSE06 relaxed each state again in a cell of twice the area, without that search. A layer's band edges are calculated apart, in the same functional on a k-mesh, and lined up by the potential at its inner atoms. They are the bulk material's, and lack a thin layer's confinement, though a monolayer's are those of the lone sheet. A crystal's have r²SCAN's shift from spin–orbit coupling, which nothing else has, and a glass's lie in the tails of its bands. No energy has vibrations or temperature.", "known_errors": "Against 10 measured levels of dangling bonds at Si and SiC under SiO₂, HSE06 was 0.58 eV off on average (28% of the gap). That failed our check, as it did no better between like cases than predicting no change. On Si its +1/0 levels were on average 0.31 eV too low (28%), and its 0/−1 levels 0.13 eV too high (12%). On SiC those of a C adatom over a second-layer C, which may not be the measured centre, were 2.01 eV too high (62%). On the hollow site, which was tried afterwards, its +1/0 level was 0.43 eV too low (13%), and its 0/−1 level 0.92 eV too high (28%). Against 46 measured levels of main-group defects in bulk crystals, placed in the middle of such stacks' channels, HSE06 gave a value for 43, and was 0.13 eV off on average (7% of the gap). That missed our marks, but beat predicting no change between like cases. Against 24 measured levels of transition metals placed likewise, HSE06 was 0.18 eV off on average (13% of the gap). That passed our check. Against 9 measured levels in insulators, which are less surely assigned, HSE06 gave a value for 7, and was 0.54 eV off on average (8% of the insulator's calculated gap), mostly too low. That missed our marks, but beat predicting no change between like cases. Against 36 measured valence offsets at insulators, HSE06 was 0.73 eV off on average (36% of their size), mostly too low. That missed our marks, but beat predicting no change between like cases. HSE06's isotropic hyperfine couplings were a median of 22% from 9 measured ones. That missed our marks, but beat predicting no change between like cases. This stack's HSE06 barrier for holes from Al₀.₂₅Ga₀.₇₅N into amorphous Al₂O₃, at its (0001) face, is 0.77 eV (77%) under the median of 2 laboratories' measurements. This stack's HSE06 barrier for electrons from Al₀.₂₅Ga₀.₇₅N into amorphous Al₂O₃, at its (0001) face, is 0.64 eV (30%) under one laboratory's measurement. A 4×4 k-mesh moved r²SCAN's formation energies of seven defects by up to 0.03 eV (about 1%) in a stack on Si that is 12 Å wide, and a Si vacancy's by 0.18 eV (about 5%) in one of 11 Å. The search for forms had one round unless the method says two, and it can miss a lower one, above all in a glass. After one round, a harder search put some charge over 0.1 eV lower in r²SCAN in 18 of 70 random defects, by 0.55 eV on average (19% of those formation energies) and up to 1.3. After two, a third round did so in 8 of 50 others, by 0.47 eV on average (23% of those formation energies) and up to 1.0. A state with fewer than two unpaired electrons had our DFT code's light search for lower electronic states, and its standard one lowered none of 180 such states. In 139 defects, VASP's r²SCAN levels on the same structures differed by 0.02 eV on average (0.8% of the first layer's HSE06 gap).", "notes": ["In HSE06 these atoms have left their sites in the clean stack, by up to 2.9 Å: in charge +5, +4, +3 and +2, O234. The energies and levels of such a charge include that rearrangement.", "A cell of twice the area moves HSE06's energy of charge +5 by +0.63 eV, +4 by +0.60 eV, +3 by +0.27 eV and +2 by +0.22 eV, so the values aren't converged to better than that.", "The defect may have further levels in its own layer's wider gap, since a charge whose orbital lies in the bands of Al₀.₂₅Ga₀.₇₅N can't be kept on it here.", "A level within about 1 eV of an edge of amorphous Al₂O₃ may be that of a carrier which the glass traps by itself, beside the defect.", "At a level outside the gap of Al₀.₂₅Ga₀.₇₅N, one of the two charges would in time give its carrier to those bands. It stays at the defect here, since this thin cell's gap is wider or its own atoms hold it."], "conventions": "Edges, levels and orbitals count from each functional's own valence edge of Al₀.₂₅Ga₀.₇₅N, where that layer comes nearest to the defect. A formation energy has the Fermi level there, and exchanges atoms with N₂ molecules and O₂ molecules. Atoms keep their numbers in the clean stack. The near atoms' places count from the defect's centre, with z across the layers. Each is at its periodic image nearest that, so a bond may cross the cell's edge. An IAO charge is an atom's charge in our DFT code's intrinsic atomic orbitals. A distortion includes any shift of whole layers against each other, which so small a cell can exaggerate.", "the_site_in_the_clean_stack_in_HSE06": {"atoms": [{"atom": "O164", "bonds_angstrom": ["Al 1.835", "Al 1.863", "Ga 1.914"], "bond_angles_degrees": [88.6, 117.3, 149.4], "iao_charge": -0.84}]}, "band_edges_eV": {"HSE06": {"Al₀.₂₅Ga₀.₇₅N": {"valence": 0.0, "conduction": 3.71}, "amorphous Al₂O₃": {"valence": -0.31, "conduction": 5.13}}, "HISS": {"Al₀.₂₅Ga₀.₇₅N": {"valence": 0.0, "conduction": 4.6}, "amorphous Al₂O₃": {"valence": -0.52, "conduction": 5.98}}, "TASK": {"Al₀.₂₅Ga₀.₇₅N": {"valence": 0.0, "conduction": 3.67}, "amorphous Al₂O₃": {"valence": -0.16, "conduction": 5.96}}, "r²SCAN": {"Al₀.₂₅Ga₀.₇₅N": {"valence": 0.0, "conduction": 2.89}, "amorphous Al₂O₃": {"valence": -0.05, "conduction": 4.32}}, "G₀W₀ from HSE06, in the bulk crystal, on HSE06's scale, with no like correction to the defect's levels": {"known_error": "G₀W₀'s edges aren't shown to be better than the hybrids'. It has no vertex terms or vibrations, its gap of Si is 1.41 eV, or 26% over the 1.12 measured at room temperature, and a start from r²SCAN made seven crystals' gaps 6 to 15% narrower.", "Al₀.₂₅Ga₀.₇₅N": {"valence": -0.83, "conduction": 3.65}}}, "lowest held charges as the Fermi level rises through the gap of Al₀.₂₅Ga₀.₇₅N": {"HSE06": ["+4", "+3", "+2", "0", "−1"], "HISS": ["+5", "+4", "+3", "+2", "0", "−1"], "TASK": ["+3", "+2", "0", "−1"], "r²SCAN": ["+2", "0", "−1"]}, "charge_transition_levels": [{"charges": "+5/+4", "eV": {"HSE06": -0.23, "HISS": 0.06, "TASK": -0.82}, "against Al₀.₂₅Ga₀.₇₅N": {"under the valence edge": ["HSE06", "TASK"], "in the gap": ["HISS"]}, "in_HSE06": {"both_charges_can_be_the_lowest": true, "mass_weighted_distortion_angstrom_root_u": 8.0, "note": "The two charges differ in their bonds, so the distortion and any relaxation energy include that rebonding, which may have a barrier.", "from the edges of Al₀.₂₅Ga₀.₇₅N, eV": {"over_valence": -0.23, "under_conduction": 3.95}, "from the edges of amorphous Al₂O₃, eV": {"over_valence": 0.08, "under_conduction": 5.36}, "at the fixed atoms of charge +5": {"vertical_level_eV": 1.84, "relaxation_energy_eV": 2.07}, "eV in a cell of twice the area": -0.27}}, {"charges": "+4/+3", "eV": {"HSE06": 0.33, "HISS": 0.63, "TASK": -0.74, "r²SCAN": -0.42}, "against Al₀.₂₅Ga₀.₇₅N": {"in the gap": ["HSE06", "HISS"], "under the valence edge": ["TASK", "r²SCAN"]}, "in_HSE06": {"both_charges_can_be_the_lowest": true, "mass_weighted_distortion_angstrom_root_u": 9.5, "note": "The two charges differ in their bonds, so the distortion and any relaxation energy include that rebonding, which may have a barrier.", "from the edges of Al₀.₂₅Ga₀.₇₅N, eV": {"over_valence": 0.33, "under_conduction": 3.39}, "from the edges of amorphous Al₂O₃, eV": {"over_valence": 0.64, "under_conduction": 4.8}, "at the fixed atoms of charge +4": {"vertical_level_eV": 2.57, "relaxation_energy_eV": 2.24}, "eV in a cell of twice the area": -0.01}}, {"charges": "+3/+2", "eV": {"HSE06": 0.55, "HISS": 0.98, "TASK": 0.16, "r²SCAN": -0.03}, "against Al₀.₂₅Ga₀.₇₅N": {"in the gap": ["HSE06", "HISS", "TASK"], "under the valence edge": ["r²SCAN"]}, "in_HSE06": {"both_charges_can_be_the_lowest": true, "mass_weighted_distortion_angstrom_root_u": 3.9, "note": "The two charges differ in their bonds, so the distortion and any relaxation energy include that rebonding, which may have a barrier.", "from the edges of Al₀.₂₅Ga₀.₇₅N, eV": {"over_valence": 0.55, "under_conduction": 3.16}, "from the edges of amorphous Al₂O₃, eV": {"over_valence": 0.86, "under_conduction": 4.58}, "at the fixed atoms of charge +3": {"vertical_level_eV": 2.29, "relaxation_energy_eV": 1.74}, "eV in a cell of twice the area": 0.51}}, {"charges": "+2/+1", "eV": {"HSE06": 1.44, "HISS": 1.97, "TASK": 0.9, "r²SCAN": 0.88}, "against Al₀.₂₅Ga₀.₇₅N": {"in the gap": ["HSE06", "HISS", "TASK", "r²SCAN"]}, "in_HSE06": {"both_charges_can_be_the_lowest": false, "mass_weighted_distortion_angstrom_root_u": 9.2, "note": "The two charges differ in their bonds, so the distortion and any relaxation energy include that rebonding, which may have a barrier.", "from the edges of Al₀.₂₅Ga₀.₇₅N, eV": {"over_valence": 1.44, "under_conduction": 2.27}, "from the edges of amorphous Al₂O₃, eV": {"over_valence": 1.75, "under_conduction": 3.69}, "at the fixed atoms of charge +2": {"vertical_level_eV": 3.53, "relaxation_energy_eV": 2.09}, "at the fixed atoms of charge +1": {"vertical_level_eV": -0.32, "relaxation_energy_eV": 1.76}, "eV in a cell of twice the area": 1.36}}, {"charges": "+2/0", "eV": {"HSE06": 1.14, "HISS": 1.55, "TASK": 0.35, "r²SCAN": 0.46}, "against Al₀.₂₅Ga₀.₇₅N": {"in the gap": ["HSE06", "HISS", "TASK", "r²SCAN"]}, "in_HSE06": {"both_charges_can_be_the_lowest": true, "mass_weighted_distortion_angstrom_root_u": 16.3, "note": "The two charges differ in their bonds, so the distortion and any relaxation energy include that rebonding, which may have a barrier.", "from the edges of Al₀.₂₅Ga₀.₇₅N, eV": {"over_valence": 1.14, "under_conduction": 2.58}, "from the edges of amorphous Al₂O₃, eV": {"over_valence": 1.45, "under_conduction": 3.99}, "eV in a cell of twice the area": 1.03}}, {"charges": "+1/0", "eV": {"HSE06": 0.84, "HISS": 1.12, "TASK": -0.19, "r²SCAN": 0.03}, "against Al₀.₂₅Ga₀.₇₅N": {"in the gap": ["HSE06", "HISS", "r²SCAN"], "under the valence edge": ["TASK"]}, "in_HSE06": {"both_charges_can_be_the_lowest": false, "mass_weighted_distortion_angstrom_root_u": 9.9, "note": "The two charges differ in their bonds, so the distortion and any relaxation energy include that rebonding, which may have a barrier.", "from the edges of Al₀.₂₅Ga₀.₇₅N, eV": {"over_valence": 0.84, "under_conduction": 2.88}, "from the edges of amorphous Al₂O₃, eV": {"over_valence": 1.15, "under_conduction": 4.29}, "eV in a cell of twice the area": 0.69}}, {"charges": "0/−1", "eV": {"HSE06": 2.44, "HISS": 3.01, "TASK": 1.86, "r²SCAN": 1.89}, "against Al₀.₂₅Ga₀.₇₅N": {"in the gap": ["HSE06", "HISS", "TASK", "r²SCAN"]}, "in_HSE06": {"both_charges_can_be_the_lowest": true, "mass_weighted_distortion_angstrom_root_u": 2.5, "from the edges of Al₀.₂₅Ga₀.₇₅N, eV": {"over_valence": 2.44, "under_conduction": 1.27}, "from the edges of amorphous Al₂O₃, eV": {"over_valence": 2.75, "under_conduction": 2.68}, "at the fixed atoms of charge 0": {"vertical_level_eV": 3.59, "relaxation_energy_eV": 1.14}, "at the fixed atoms of charge −1": {"vertical_level_eV": 1.27, "relaxation_energy_eV": 1.17}, "eV in a cell of twice the area": 2.44}}], "U = E(q+1) + E(q−1) − 2E(q), in eV, by q": {"+4": {"HSE06": 0.56, "HISS": 0.57, "TASK": 0.08}, "+3": {"HSE06": 0.23, "HISS": 0.36, "TASK": 0.91, "r²SCAN": 0.38}, "+2": {"HSE06": 0.89, "HISS": 0.99, "TASK": 0.74, "r²SCAN": 0.92}, "+1": {"HSE06": -0.61, "HISS": -0.85, "TASK": -1.09, "r²SCAN": -0.86}, "0": {"HSE06": 1.61, "HISS": 1.88, "TASK": 2.05, "r²SCAN": 1.87}}, "charge_states": [{"charge": "+5", "formation_energy_eV": {"HSE06": 1.8, "HISS": 0.03}, "in_HSE06": {"net_spin_moment_mu_B": 0, "atoms": [{"atom": "N286", "bonds_angstrom": {"O161": 1.229, "O234": 1.232, "Al189": 2.033}, "bond_angles_degrees": [108.1, 120.4, 128.2], "iao_charge": 0.37}, {"atom": "Ga146", "bonds_angstrom": {"N131": 1.888, "N128": 1.889, "N132": 1.9}, "bond_angles_degrees": [112.4, 117.9, 122.1], "iao_charge": 0.94, "iao_charge_in_the_clean_stack": 0.94}, {"atom": "O161", "bonds_angstrom": {"N286": 1.229}, "iao_charge": -0.32, "iao_charge_in_the_clean_stack": -0.83}, {"atom": "Al200", "bonds_angstrom": {"O278": 1.788, "O162": 1.82, "O157": 1.833, "O177": 1.856, "O232": 1.956}, "iao_charge": 1.34, "iao_charge_in_the_clean_stack": 1.29}, {"atom": "Al211", "bonds_angstrom": {"O165": 1.701, "O267": 1.76, "O232": 1.787, "O176": 1.806}, "bond_angles_degrees": [93.0, 100.2, 102.3, 106.3, 106.7, 140.3], "iao_charge": 1.33, "iao_charge_in_the_clean_stack": 1.29}, {"atom": "O176", "bonds_angstrom": {"Al186": 1.792, "Al204": 1.799, "Al211": 1.806}, "bond_angles_degrees": [86.6, 116.3, 147.3], "iao_charge": -0.89, "iao_charge_in_the_clean_stack": -0.89}, {"atom": "Al275", "bonds_angstrom": {"O151": 1.765, "O154": 1.767, "O197": 1.826, "O165": 1.847}, "bond_angles_degrees": [90.4, 96.7, 99.5, 104.2, 125.5, 144.9], "iao_charge": 1.36, "iao_charge_in_the_clean_stack": 1.29}, {"atom": "Al189", "bonds_angstrom": {"O246": 1.748, "O261": 1.758, "O267": 1.79, "O233": 1.864, "N286": 2.033}, "iao_charge": 1.27, "iao_charge_in_the_clean_stack": 1.25}], "new_bonds_angstrom": {"Ga149–O234": 2.01, "O161–N286": 1.23, "O176–Al211": 1.81, "Al189–N286": 2.03, "O198–Al257": 2.04, "Al209–O261": 1.89, "O217–Al276": 1.82, "O234–N286": 1.23}, "broken_bonds_angstrom": {"Ga146–O161": 2.35, "O161–Al200": 3.13, "O161–Al211": 2.65, "O176–Al275": 2.9, "Al189–O234": 2.68, "Al196–O234": 3.72, "Al209–O234": 3.99, "O234–Al276": 3.3, "Al253–O261": 3.15, "O267–Al275": 3.02}, "largest_move_of_a_host_atom_angstrom": {"within 5 Å": 2.56, "beyond": 0.46}, "localised_orbitals": [{"eV": 1.15, "spin": "both", "filling": 0.0, "share_on_the_near_atoms": 0.95, "largest_shares": {"N286": 0.43, "O234": 0.22, "O161": 0.21}}], "included_correction_for_periodic_images_eV": 3.01, "near_atoms_angstrom": {"N286": [-0.52, -0.01, 0.33], "O234": [0.47, -0.32, -0.33], "O161": [-1.39, 0.71, -0.16], "Al189": [-0.11, -0.33, 2.29], "Ga149": [0.7, -0.16, -2.32], "O267": [0.41, 1.37, 2.17], "O261": [0.64, -1.88, 1.93], "N131": [-1.1, -0.65, -2.67], "O165": [0.51, 2.92, -0.12], "Al211": [-0.39, 2.68, 1.3], "O160": [-1.48, -2.63, -0.19], "Al199": [-0.06, -3.15, 0.82], "N134": [1.16, 1.65, -2.62], "Ga146": [-2.38, 0.68, -2.29], "O154": [2.99, 1.71, -0.04], "O246": [-1.7, -0.39, 3.03], "Al276": [3.52, 0.24, 0.82], "O232": [-2.08, 2.72, 1.88], "Al275": [2.21, 3.18, 0.55], "O233": [0.79, -0.34, 3.92], "N132": [-1.98, 2.53, -2.45], "O177": [-3.65, 0.82, 1.81], "Al200": [-3.76, 2.44, 0.92], "O176": [0.1, 4.09, 2.31], "O157": [-4.68, 1.46, -0.32], "N128": [-4.14, 0.12, -2.68], "Al204": [-1.29, 3.66, 3.38], "O197": [3.17, 3.64, 2.03], "O162": [-3.62, 3.92, -0.14], "O151": [2.44, 4.8, -0.11], "Al186": [1.08, -5.67, 2.35], "O278": [-4.88, 3.33, 2.0]}}, "change of HSE06's formation energy in a cell of twice the area, eV": 0.63}, {"charge": "+4", "formation_energy_eV": {"HSE06": 1.57, "HISS": 0.08, "r²SCAN": 4.21}, "in_HSE06": {"net_spin_moment_mu_B": 1, "atoms": [{"atom": "N286", "bonds_angstrom": {"O234": 1.285, "O161": 1.396, "Al189": 2.009}, "bond_angles_degrees": [102.8, 113.3, 122.1], "iao_charge": 0.11}, {"atom": "O234", "bonds_angstrom": {"N286": 1.285, "Ga149": 1.951}, "bond_angles_degrees": [123.8], "iao_charge": -0.35, "iao_charge_in_the_clean_stack": -0.89}, {"atom": "O161", "bonds_angstrom": {"N286": 1.396, "Al211": 1.801, "Ga146": 2.168}, "bond_angles_degrees": [95.1, 123.0, 133.9], "iao_charge": -0.49, "iao_charge_in_the_clean_stack": -0.83}, {"atom": "Al200", "bonds_angstrom": {"O278": 1.778, "O157": 1.814, "O162": 1.819, "O177": 1.882, "O232": 1.927}, "iao_charge": 1.33, "iao_charge_in_the_clean_stack": 1.29}, {"atom": "Al189", "bonds_angstrom": {"O261": 1.754, "O246": 1.764, "O267": 1.797, "O233": 1.882, "N286": 2.009}, "iao_charge": 1.26, "iao_charge_in_the_clean_stack": 1.25}, {"atom": "Al196", "bonds_angstrom": {"O181": 1.752, "O152": 1.796, "O153": 1.811, "O163": 1.813}, "bond_angles_degrees": [103.5, 103.8, 106.3, 109.2, 113.0, 119.9], "iao_charge": 1.36, "iao_charge_in_the_clean_stack": 1.34}, {"atom": "Al209", "bonds_angstrom": {"O239": 1.786, "O181": 1.833, "O217": 1.851, "O261": 1.889, "O233": 1.923}, "iao_charge": 1.33, "iao_charge_in_the_clean_stack": 1.32}, {"atom": "Al276", "bonds_angstrom": {"O153": 1.761, "O154": 1.783, "O206": 1.818, "O217": 1.829}, "bond_angles_degrees": [85.1, 98.6, 109.5, 116.7, 118.1, 123.7], "iao_charge": 1.38, "iao_charge_in_the_clean_stack": 1.38}], "new_bonds_angstrom": {"Ga149–O234": 1.95, "O161–N286": 1.4, "Al189–N286": 2.01, "O198–Al257": 2.04, "Al209–O261": 1.89, "O217–Al276": 1.83, "O234–N286": 1.28}, "broken_bonds_angstrom": {"O161–Al200": 3.1, "Al189–O234": 2.61, "Al196–O234": 3.63, "Al209–O234": 3.95, "O234–Al276": 3.31, "Al253–O261": 3.15, "O267–Al275": 2.78}, "largest_move_of_a_host_atom_angstrom": {"within 5 Å": 2.55, "beyond": 0.43}, "hirshfeld_spins": {"N286": 0.51, "O234": 0.28, "O161": 0.08}, "hyperfine_couplings_MHz": [{"atom": "O234", "isotope": "O-17", "isotropic": -28.9, "principal_values": [-134.3, 22.1, 25.5]}, {"atom": "N286", "isotope": "N-14", "isotropic": 56.7, "principal_values": [20.3, 21.5, 128.4]}, {"atom": "O161", "isotope": "O-17", "isotropic": -15.4, "principal_values": [-42.8, -3.3, -0.2]}, {"atom": "O160", "isotope": "O-17", "isotropic": -8.3, "principal_values": [-16.1, -4.3, -4.3]}], "localised_orbitals": [{"eV": 2.0, "spin": "down", "filling": 0.0, "share_on_the_near_atoms": 0.95, "largest_shares": {"N286": 0.48, "O234": 0.26, "O161": 0.08}}], "included_correction_for_periodic_images_eV": 1.93, "near_atoms_angstrom": {"O234": [0.44, -0.43, -0.3], "N286": [-0.68, -0.3, 0.31], "O161": [-1.47, 0.73, -0.19], "Al211": [-0.68, 2.02, 0.79], "Al189": [-0.15, -0.41, 2.24], "Ga149": [0.67, -0.16, -2.22], "O267": [0.34, 1.31, 2.05], "O261": [0.66, -1.93, 1.95], "N131": [-1.12, -0.65, -2.66], "O165": [0.32, 2.95, -0.21], "O160": [-1.5, -2.76, -0.21], "Al199": [-0.04, -3.16, 0.78], "N134": [1.14, 1.65, -2.59], "Ga146": [-2.38, 0.68, -2.16], "O154": [2.78, 1.84, 0.1], "O153": [3.36, -1.12, -0.12], "O246": [-1.71, -0.4, 3.08], "Al276": [3.45, 0.36, 0.84], "O163": [1.51, -3.28, -0.2], "O232": [-2.04, 2.72, 1.67], "O217": [3.0, -0.01, 2.57], "O233": [0.78, -0.35, 3.88], "Al209": [2.09, -1.53, 3.11], "Al196": [3.08, -2.77, 0.56], "O177": [-3.67, 0.85, 1.83], "Al200": [-3.79, 2.48, 0.9], "O181": [3.23, -2.72, 2.3], "O157": [-4.67, 1.47, -0.32], "O206": [5.17, 0.21, 1.42], "O162": [-3.69, 3.95, -0.16], "O239": [2.25, -2.63, 4.51], "O152": [4.48, -3.72, -0.04], "O278": [-4.88, 3.36, 2.0]}}, "change of HSE06's formation energy in a cell of twice the area, eV": 0.6}, {"charge": "+3", "formation_energy_eV": {"HSE06": 1.9, "HISS": 0.71, "r²SCAN": 3.79}, "in_HSE06": {"net_spin_moment_mu_B": 2, "atoms": [{"atom": "N286", "bonds_angstrom": {"O234": 1.253, "Ga149": 2.043}, "bond_angles_degrees": [121.7], "iao_charge": -0.01}, {"atom": "O234", "bonds_angstrom": {"N286": 1.253, "Al189": 1.966, "Al211": 2.039}, "bond_angles_degrees": [88.8, 108.8, 111.3], "iao_charge": -0.28, "iao_charge_in_the_clean_stack": -0.89}, {"atom": "Al196", "bonds_angstrom": {"O181": 1.753, "O152": 1.793, "O153": 1.814, "O163": 1.822}, "bond_angles_degrees": [101.9, 103.8, 106.9, 109.5, 114.6, 119.0], "iao_charge": 1.35, "iao_charge_in_the_clean_stack": 1.34}, {"atom": "Al209", "bonds_angstrom": {"O239": 1.775, "O181": 1.826, "O217": 1.836, "O261": 1.887, "O233": 1.951}, "iao_charge": 1.32, "iao_charge_in_the_clean_stack": 1.32}, {"atom": "Al276", "bonds_angstrom": {"O153": 1.768, "O154": 1.785, "O206": 1.802, "O217": 1.845}, "bond_angles_degrees": [83.4, 96.6, 110.7, 115.5, 117.8, 127.7], "iao_charge": 1.37, "iao_charge_in_the_clean_stack": 1.38}, {"atom": "Al253", "bonds_angstrom": {"O191": 1.728, "O268": 1.769, "O180": 1.771, "O246": 1.822}, "bond_angles_degrees": [96.5, 103.2, 105.0, 115.2, 115.2, 117.6], "iao_charge": 1.35, "iao_charge_in_the_clean_stack": 1.31}, {"atom": "O261", "bonds_angstrom": {"Al189": 1.755, "Al199": 1.835, "Al209": 1.887}, "bond_angles_degrees": [91.8, 123.1, 145.1], "iao_charge": -0.89, "iao_charge_in_the_clean_stack": -0.91}, {"atom": "O267", "bonds_angstrom": {"Al189": 1.781, "Al211": 1.892, "Al262": 1.979}, "bond_angles_degrees": [87.0, 99.4, 142.3], "iao_charge": -0.88, "iao_charge_in_the_clean_stack": -0.86}], "new_bonds_angstrom": {"Ga149–N286": 2.04, "O198–Al257": 2.06, "Al209–O261": 1.89, "Al211–O234": 2.04, "O217–Al276": 1.84, "O234–N286": 1.25}, "broken_bonds_angstrom": {"Al196–O234": 4.4, "Al209–O234": 4.0, "O234–Al276": 3.95, "Al253–O261": 3.09, "O267–Al275": 2.67}, "largest_move_of_a_host_atom_angstrom": {"within 5 Å": 2.88, "beyond": 0.41}, "hirshfeld_spins": {"N286": 1.19, "O234": 0.47}, "hyperfine_couplings_MHz": [{"atom": "Ga149", "isotope": "Ga-69", "isotropic": -42.9, "principal_values": [-55.0, -54.7, -18.9]}, {"atom": "N286", "isotope": "N-14", "isotropic": 30.1, "principal_values": [-8.8, 45.7, 53.4]}, {"atom": "O234", "isotope": "O-17", "isotropic": -23.9, "principal_values": [-50.9, -39.6, 18.9]}, {"atom": "Al189", "isotope": "Al-27", "isotropic": 11.0, "principal_values": [8.6, 9.0, 15.5]}], "localised_orbitals": [{"eV": 1.72, "spin": "down", "filling": 0.0, "share_on_the_near_atoms": 0.94, "largest_shares": {"N286": 0.53, "O234": 0.2}}, {"eV": 2.48, "spin": "down", "filling": 0.0, "share_on_the_near_atoms": 0.96, "largest_shares": {"N286": 0.6, "O234": 0.21}}], "included_correction_for_periodic_images_eV": 1.17, "near_atoms_angstrom": {"O234": [-0.45, -0.18, 0.38], "N286": [0.62, -0.32, -0.25], "Al211": [-0.86, 1.79, 0.7], "Al189": [-0.08, -0.37, 2.31], "Ga149": [0.7, -0.12, -2.28], "O267": [0.33, 1.35, 2.11], "O161": [-2.29, 1.38, -0.25], "O165": [0.22, 2.81, -0.17], "O261": [0.66, -1.93, 1.97], "N131": [-1.13, -0.55, -2.58], "O160": [-1.5, -2.67, -0.18], "Al199": [-0.06, -3.15, 0.81], "Ga146": [-2.42, 0.81, -2.02], "O154": [2.76, 1.81, 0.11], "N134": [1.15, 1.7, -2.6], "O246": [-1.68, -0.39, 3.02], "O153": [3.35, -1.13, -0.12], "Al276": [3.43, 0.34, 0.87], "O163": [1.49, -3.25, -0.18], "O217": [2.97, -0.02, 2.62], "O233": [0.79, -0.35, 3.94], "Al209": [2.1, -1.56, 3.14], "Al196": [3.09, -2.79, 0.56], "O180": [-2.12, -3.06, 2.14], "Al262": [0.52, 1.43, 4.08], "Al253": [-1.95, -2.09, 3.61], "O181": [3.23, -2.74, 2.31], "O268": [-0.54, -2.39, 4.64], "O206": [5.11, 0.08, 1.48], "O239": [2.26, -2.65, 4.53], "O152": [4.5, -3.73, -0.04], "O191": [-3.42, -1.77, 4.46]}}, "change of HSE06's formation energy in a cell of twice the area, eV": 0.27, "higher_forms_without_the_electronic_search": {"HSE06": [{"eV_higher": 0.11, "net_spin_moment_mu_B": 0, "new_bonds_angstrom": {"Ga149–O234": 2.02, "Al189–N286": 1.94, "O198–Al257": 2.05, "Al209–O261": 1.87, "Al211–N286": 1.93, "O217–Al276": 1.85, "O234–N286": 1.21}, "broken_bonds_angstrom": {"Al189–O234": 2.73, "Al196–O234": 3.48, "Al209–O234": 3.93, "O234–Al276": 3.24, "Al253–O261": 3.1, "O267–Al275": 2.67}}], "r²SCAN": [{"eV_higher": 0.03, "net_spin_moment_mu_B": 2, "new_bonds_angstrom": {"Ga149–O234": 2.02, "Al189–N286": 2.02, "O198–Al257": 2.06, "Al209–O261": 1.88, "Al211–N286": 2.09, "O217–Al276": 1.85, "O234–N286": 1.25}, "broken_bonds_angstrom": {"Al189–O234": 2.72, "Al196–O234": 3.53, "Al209–O234": 3.9, "O234–Al276": 3.02, "Al253–O261": 3.1, "O267–Al275": 2.66}}, {"eV_higher": 0.14, "net_spin_moment_mu_B": 0, "new_bonds_angstrom": {"Ga149–O234": 2.0, "Al189–N286": 1.93, "O198–Al257": 2.05, "Al209–O261": 1.87, "Al211–N286": 1.92, "O217–Al276": 1.85, "O234–N286": 1.23}, "broken_bonds_angstrom": {"Al189–O234": 2.73, "Al196–O234": 3.47, "Al209–O234": 3.92, "O234–Al276": 3.22, "Al253–O261": 3.11, "O267–Al275": 2.66}}, {"eV_higher": 0.27, "net_spin_moment_mu_B": 0, "new_bonds_angstrom": {"Ga149–N286": 1.98, "O198–Al257": 2.05, "Al209–O261": 1.87, "Al211–N286": 2.01, "O217–Al276": 1.85, "O234–N286": 1.24}, "broken_bonds_angstrom": {"Al196–O234": 3.74, "Al209–O234": 3.67, "O234–Al276": 3.7, "Al253–O261": 3.08, "O267–Al275": 2.81}}, {"eV_higher": 0.4, "net_spin_moment_mu_B": 0, "new_bonds_angstrom": {"Ga149–O234": 1.92, "O161–N286": 1.51, "Al189–N286": 2.01, "O198–Al257": 2.05, "Al209–O261": 1.91, "Al211–O234": 2.01, "Al211–N286": 2.06, "O217–Al276": 1.83, "O234–N286": 1.47}, "broken_bonds_angstrom": {"O161–Al200": 2.66, "Al189–O234": 2.49, "Al196–O234": 4.07, "Al209–O234": 4.09, "O234–Al276": 3.26, "Al253–O261": 3.13, "O267–Al275": 2.7}}, {"eV_higher": 0.58, "net_spin_moment_mu_B": 0, "new_bonds_angstrom": {"Ga149–N286": 2.01, "O198–Al257": 2.06, "Al209–O261": 1.88, "O217–Al276": 1.84, "O234–N286": 1.26}, "broken_bonds_angstrom": {"Al196–O234": 4.18, "Al209–O234": 3.89, "O234–Al276": 3.69, "Al253–O261": 3.06, "O267–Al275": 2.73}}, {"eV_higher": 1.85, "net_spin_moment_mu_B": 0, "new_bonds_angstrom": {"N131–N286": 1.25, "Ga149–N286": 1.9, "Al211–N286": 2.32}, "broken_bonds_angstrom": {"Ga116–N131": 3.28, "N131–Ga149": 2.53, "Al262–O267": 2.74}}]}}, {"charge": "+2", "formation_energy_eV": {"HSE06": 2.45, "HISS": 1.69, "r²SCAN": 3.76}, "in_HSE06": {"net_spin_moment_mu_B": 1, "atoms": [{"atom": "N286", "bonds_angstrom": {"O234": 1.39, "Ga149": 1.972}, "bond_angles_degrees": [102.7], "iao_charge": -0.27}, {"atom": "Al196", "bonds_angstrom": {"O181": 1.757, "O152": 1.796, "O153": 1.8, "O163": 1.825}, "bond_angles_degrees": [101.6, 102.3, 108.1, 110.0, 115.3, 118.0], "iao_charge": 1.35, "iao_charge_in_the_clean_stack": 1.34}, {"atom": "O234", "bonds_angstrom": {"N286": 1.39, "Al189": 1.85, "Al211": 1.904}, "bond_angles_degrees": [91.1, 100.9, 109.4], "iao_charge": -0.48, "iao_charge_in_the_clean_stack": -0.89}, {"atom": "Al209", "bonds_angstrom": {"O239": 1.771, "O217": 1.822, "O181": 1.832, "O261": 1.862, "O233": 1.96}, "iao_charge": 1.31, "iao_charge_in_the_clean_stack": 1.32}, {"atom": "Al276", "bonds_angstrom": {"O153": 1.787, "O154": 1.804, "O217": 1.852, "O206": 1.897}, "bond_angles_degrees": [80.2, 88.5, 114.0, 114.8, 120.6, 123.1], "iao_charge": 1.32, "iao_charge_in_the_clean_stack": 1.38}, {"atom": "Al253", "bonds_angstrom": {"O191": 1.74, "O180": 1.767, "O268": 1.774, "O246": 1.808}, "bond_angles_degrees": [98.0, 105.6, 106.7, 112.7, 112.8, 118.4], "iao_charge": 1.35, "iao_charge_in_the_clean_stack": 1.31}, {"atom": "O261", "bonds_angstrom": {"Al189": 1.772, "Al199": 1.816, "Al209": 1.862}, "bond_angles_degrees": [91.6, 121.9, 145.6], "iao_charge": -0.89, "iao_charge_in_the_clean_stack": -0.91}, {"atom": "O267", "bonds_angstrom": {"Al189": 1.809, "Al262": 1.905, "Al211": 1.939}, "bond_angles_degrees": [89.1, 91.2, 144.6], "iao_charge": -0.88, "iao_charge_in_the_clean_stack": -0.86}], "new_bonds_angstrom": {"Ga149–N286": 1.97, "Al209–O261": 1.86, "Al211–O234": 1.9, "O217–Al276": 1.85, "O234–N286": 1.39}, "broken_bonds_angstrom": {"Al196–O234": 4.36, "Al209–O234": 3.91, "O234–Al276": 3.55, "Al253–O261": 2.98, "O267–Al275": 2.61}, "largest_move_of_a_host_atom_angstrom": {"within 5 Å": 2.77, "beyond": 0.57}, "hirshfeld_spins": {"N286": 0.71, "O234": 0.15}, "hyperfine_couplings_MHz": [{"atom": "N286", "isotope": "N-14", "isotropic": 39.5, "principal_values": [-4.5, -1.1, 124.2]}, {"atom": "Ga149", "isotope": "Ga-69", "isotropic": -98.8, "principal_values": [-104.4, -98.0, -94.1]}, {"atom": "O234", "isotope": "O-17", "isotropic": -19.2, "principal_values": [-72.0, 5.9, 8.5]}, {"atom": "Al211", "isotope": "Al-27", "isotropic": 30.8, "principal_values": [27.4, 28.0, 37.1]}], "localised_orbitals": [{"eV": 3.14, "spin": "down", "filling": 0.0, "share_on_the_near_atoms": 0.96, "largest_shares": {"N286": 0.65, "O234": 0.14}}], "included_correction_for_periodic_images_eV": 0.5, "near_atoms_angstrom": {"O234": [-0.31, -0.1, 0.41], "N286": [1.0, -0.14, -0.06], "Al211": [-0.84, 1.71, 0.67], "Ga149": [0.75, -0.11, -2.02], "Al189": [-0.03, -0.32, 2.23], "O267": [0.37, 1.44, 2.17], "O161": [-2.3, 1.35, -0.25], "N131": [-1.07, -0.54, -2.53], "O165": [0.2, 2.82, -0.16], "O261": [0.62, -1.96, 2.03], "O160": [-1.51, -2.65, -0.17], "Ga146": [-2.4, 0.79, -2.01], "Al199": [-0.07, -3.13, 0.82], "N134": [1.16, 1.69, -2.59], "Al276": [3.2, 0.27, 0.82], "O154": [2.79, 1.87, 0.1], "O246": [-1.66, -0.37, 2.96], "O163": [1.48, -3.25, -0.17], "O153": [3.43, -1.21, -0.15], "O217": [2.9, -0.05, 2.62], "O233": [0.76, -0.35, 3.95], "Al209": [2.06, -1.58, 3.15], "Al196": [3.1, -2.82, 0.56], "O180": [-2.16, -3.07, 2.15], "Al262": [0.5, 1.44, 4.07], "Al253": [-1.93, -2.05, 3.57], "O181": [3.2, -2.74, 2.32], "O206": [4.99, 0.11, 1.42], "O268": [-0.57, -2.4, 4.65], "O239": [2.24, -2.66, 4.54], "O191": [-3.41, -1.75, 4.43], "O152": [4.49, -3.78, -0.04]}}, "change of HSE06's formation energy in a cell of twice the area, eV": 0.22, "higher_forms_without_the_electronic_search": {"HSE06": [{"eV_higher": 0.05, "net_spin_moment_mu_B": 1, "new_bonds_angstrom": {"Ga149–N286": 1.92, "O198–Al257": 2.06, "Al199–O234": 2.24, "Al209–O261": 1.82, "Al211–N286": 1.93, "O217–Al276": 1.85, "O234–N286": 1.33}, "broken_bonds_angstrom": {"Al196–O234": 3.89, "Al209–O234": 3.72, "O234–Al276": 3.93, "Al253–O261": 3.04, "O267–Al275": 2.8}}, {"eV_higher": 0.18, "net_spin_moment_mu_B": 1, "new_bonds_angstrom": {"Ga149–N286": 1.99, "Al209–O261": 1.93, "Al211–N286": 2.05, "O217–Al276": 1.88, "O234–N286": 1.33}, "broken_bonds_angstrom": {"Al196–O234": 3.16, "Al209–O234": 2.88, "Al253–O261": 2.72, "O267–Al275": 2.66}}], "r²SCAN": [{"eV_higher": 0.09, "net_spin_moment_mu_B": 1, "new_bonds_angstrom": {"Ga149–N286": 1.92, "O198–Al257": 2.06, "Al199–O234": 2.21, "Al209–O261": 1.82, "Al211–N286": 1.93, "O217–Al276": 1.85, "O234–N286": 1.36}, "broken_bonds_angstrom": {"Al196–O234": 3.92, "Al209–O234": 3.75, "O234–Al276": 3.98, "Al253–O261": 3.08, "O267–Al275": 2.79}}, {"eV_higher": 0.19, "net_spin_moment_mu_B": 1, "new_bonds_angstrom": {"Ga149–N286": 1.95, "O198–Al257": 2.06, "Al199–N286": 2.23, "Al209–O261": 1.84, "Al211–O234": 1.88, "O217–Al276": 1.85, "O234–N286": 1.38}, "broken_bonds_angstrom": {"Al196–O234": 4.49, "Al209–O234": 3.97, "O234–Al276": 4.0, "Al253–O261": 3.09, "O267–Al275": 2.58}}, {"eV_higher": 0.22, "net_spin_moment_mu_B": 1, "new_bonds_angstrom": {"Ga149–N286": 1.99, "Al209–O261": 1.93, "Al211–N286": 2.05, "O217–Al276": 1.88, "O234–N286": 1.35}, "broken_bonds_angstrom": {"Al196–O234": 3.15, "Al209–O234": 2.88, "Al253–O261": 2.73, "O267–Al275": 2.64}}, {"eV_higher": 1.57, "net_spin_moment_mu_B": 1, "new_bonds_angstrom": {"N131–N286": 1.43, "Ga149–N286": 1.89, "Al211–N286": 2.11}, "broken_bonds_angstrom": {"Ga116–N131": 3.1, "Al262–O267": 2.45}}]}}, {"charge": "+1", "formation_energy_eV": {"HSE06": 3.89, "HISS": 3.66, "r²SCAN": 4.64}, "in_HSE06": {"net_spin_moment_mu_B": 0, "atoms": [{"atom": "N286", "bonds_angstrom": {"O234": 1.488, "Ga149": 1.961, "Al211": 1.98, "Al189": 1.991}, "bond_angles_degrees": [61.4, 80.8, 110.9, 111.0, 111.9, 168.2], "iao_charge": -0.59}, {"atom": "Al196", "bonds_angstrom": {"O181": 1.747, "O153": 1.794, "O152": 1.812, "O163": 1.826}, "bond_angles_degrees": [99.5, 107.9, 108.0, 111.1, 114.3, 115.0], "iao_charge": 1.35, "iao_charge_in_the_clean_stack": 1.34}, {"atom": "O234", "bonds_angstrom": {"N286": 1.488, "Al189": 1.827, "Al276": 1.831}, "bond_angles_degrees": [73.0, 137.4, 139.2], "iao_charge": -0.57, "iao_charge_in_the_clean_stack": -0.89}, {"atom": "Al209", "bonds_angstrom": {"O239": 1.785, "O181": 1.825, "O217": 1.828, "O233": 1.902, "O261": 1.968}, "iao_charge": 1.31, "iao_charge_in_the_clean_stack": 1.32}, {"atom": "Al253", "bonds_angstrom": {"O180": 1.779, "O191": 1.783, "O268": 1.784, "O246": 1.796}, "bond_angles_degrees": [97.5, 104.4, 106.6, 109.4, 111.4, 123.9], "iao_charge": 1.34, "iao_charge_in_the_clean_stack": 1.31}, {"atom": "O261", "bonds_angstrom": {"Al199": 1.783, "Al189": 1.807, "Al209": 1.968}, "bond_angles_degrees": [85.3, 116.6, 141.0], "iao_charge": -0.88, "iao_charge_in_the_clean_stack": -0.91}, {"atom": "O267", "bonds_angstrom": {"Al211": 1.873, "Al189": 1.873, "Al262": 1.877}, "bond_angles_degrees": [86.8, 91.3, 153.6], "iao_charge": -0.88, "iao_charge_in_the_clean_stack": -0.86}, {"atom": "Al275", "bonds_angstrom": {"O151": 1.837, "O165": 1.871, "O176": 1.914, "O154": 1.921, "O197": 2.002}, "iao_charge": 1.31, "iao_charge_in_the_clean_stack": 1.29}], "new_bonds_angstrom": {"Ga149–N286": 1.96, "Al189–N286": 1.99, "Al209–O261": 1.97, "Al211–N286": 1.98, "O217–Al276": 1.93, "O234–N286": 1.49}, "broken_bonds_angstrom": {"Al196–O234": 2.99, "Al209–O234": 2.67, "Al253–O261": 2.52, "O267–Al275": 2.62}, "largest_move_of_a_host_atom_angstrom": {"within 5 Å": 1.11, "beyond": 0.27}, "localised_orbitals": [{"eV": 0.24, "spin": "both", "filling": 1.0, "share_on_the_near_atoms": 0.94, "largest_shares": {"N286": 0.47, "O234": 0.27}}], "included_correction_for_periodic_images_eV": 0.11, "near_atoms_angstrom": {"N286": [0.22, -0.05, 0.09], "O234": [1.46, -0.26, 0.88], "Al211": [-0.69, 1.64, 0.58], "Ga149": [0.59, -0.1, -1.83], "Al189": [0.06, -0.34, 2.05], "O161": [-2.21, 1.24, -0.26], "O267": [0.31, 1.52, 2.16], "N131": [-1.15, -0.56, -2.57], "O165": [0.2, 2.95, -0.16], "O261": [0.39, -2.11, 2.2], "O160": [-1.56, -2.66, -0.18], "N134": [1.11, 1.67, -2.54], "Al199": [-0.13, -3.14, 0.84], "O246": [-1.59, -0.35, 2.83], "Ga146": [-2.44, 0.78, -2.03], "Al276": [3.2, 0.29, 0.9], "O154": [2.79, 1.9, 0.1], "O163": [1.45, -3.2, -0.15], "O153": [3.57, -1.18, -0.15], "Al275": [1.72, 3.3, 0.86], "O233": [0.76, -0.34, 3.91], "Al209": [2.02, -1.55, 3.16], "O217": [3.01, -0.06, 2.79], "Al196": [3.07, -2.76, 0.54], "Al262": [0.51, 1.42, 4.03], "O180": [-2.19, -3.12, 2.13], "Al253": [-1.78, -2.02, 3.46], "O176": [0.53, 4.13, 2.11], "O181": [3.12, -2.72, 2.29], "O268": [-0.56, -2.38, 4.72], "O151": [2.33, 4.78, -0.03], "O197": [3.23, 3.67, 2.13], "O239": [2.25, -2.65, 4.55], "O191": [-3.29, -1.75, 4.38], "O152": [4.46, -3.78, -0.03]}}, "change of HSE06's formation energy in a cell of twice the area, eV": 0.14, "higher_forms_without_the_electronic_search": {"r²SCAN": [{"eV_higher": 0.26, "net_spin_moment_mu_B": 2, "new_bonds_angstrom": {"Ga149–N286": 1.98, "Al189–N286": 2.11, "Al211–N286": 2.11}}, {"eV_higher": 0.45, "net_spin_moment_mu_B": 0, "new_bonds_angstrom": {"Ga149–N286": 1.94, "Al189–N286": 1.93, "Al199–O234": 1.96, "Al209–O261": 1.8, "Al211–N286": 1.97, "O217–Al276": 1.84, "O234–N286": 1.54}, "broken_bonds_angstrom": {"Al196–O234": 4.11, "Al209–O234": 4.08, "O234–Al276": 4.45, "Al253–O261": 3.02, "O267–Al275": 2.6}}, {"eV_higher": 0.59, "net_spin_moment_mu_B": 0, "new_bonds_angstrom": {"Ga149–N286": 2.06, "Al189–N286": 1.93, "Al211–N286": 1.88, "O267–N286": 1.73}, "broken_bonds_angstrom": {"Al262–O267": 2.85}}, {"eV_higher": 0.77, "net_spin_moment_mu_B": 0, "new_bonds_angstrom": {"Ga149–N286": 1.95, "Al189–N286": 1.99, "Al211–N286": 1.92}}, {"eV_higher": 1.01, "net_spin_moment_mu_B": 0, "new_bonds_angstrom": {"N131–N286": 1.67, "Ga149–N286": 1.9, "Al189–N286": 2.11, "Al211–N286": 1.98}, "broken_bonds_angstrom": {"Ga116–N131": 3.24}}]}}, {"charge": "0", "formation_energy_eV": {"HSE06": 4.72, "HISS": 4.79, "r²SCAN": 4.67}, "in_HSE06": {"net_spin_moment_mu_B": 1, "atoms": [{"atom": "N286", "bonds_angstrom": {"Al211": 1.909, "Ga149": 1.931, "Al189": 1.94}, "bond_angles_degrees": [87.3, 116.9, 151.7], "iao_charge": -0.67}], "new_bonds_angstrom": {"Ga149–N286": 1.93, "Al189–N286": 1.94, "Al211–N286": 1.91}, "largest_move_of_a_host_atom_angstrom": {"within 5 Å": 0.08, "beyond": 0.03}, "hirshfeld_spins": {"N286": 0.78}, "hyperfine_couplings_MHz": [{"atom": "Ga149", "isotope": "Ga-69", "isotropic": -117.6, "principal_values": [-121.4, -118.6, -112.8]}, {"atom": "N286", "isotope": "N-14", "isotropic": 30.2, "principal_values": [-10.7, -10.2, 111.3]}, {"atom": "Al211", "isotope": "Al-27", "isotropic": -32.1, "principal_values": [-33.2, -32.7, -30.3]}, {"atom": "Al189", "isotope": "Al-27", "isotropic": -23.8, "principal_values": [-25.5, -25.2, -20.8]}], "localised_orbitals": [{"eV": 3.26, "spin": "down", "filling": 0.0, "share_on_the_near_atoms": 0.95, "largest_shares": {"N286": 0.72}}], "included_correction_for_periodic_images_eV": 0.0, "near_atoms_angstrom": {"N286": [0.0, 0.0, 0.0], "Al211": [-0.88, 1.59, 0.57], "Ga149": [0.53, -0.09, -1.86], "Al189": [0.28, -0.41, 1.88], "O267": [0.56, 1.51, 2.0], "O234": [2.08, -0.73, 1.63], "O161": [-2.43, 1.25, -0.26], "O165": [0.05, 2.89, -0.17], "N131": [-1.22, -0.56, -2.59], "O246": [-1.52, -0.26, 2.59], "O261": [-0.01, -2.16, 2.11], "O160": [-1.68, -2.7, -0.23], "O154": [2.67, 1.77, 0.06], "N134": [1.04, 1.67, -2.56], "Ga146": [-2.52, 0.78, -2.03], "Al199": [-0.26, -3.23, 0.77], "Al276": [3.27, 0.27, 0.8]}}, "change of HSE06's formation energy in a cell of twice the area, eV": 0.0}, {"charge": "−1", "formation_energy_eV": {"HSE06": 7.17, "HISS": 7.8, "r²SCAN": 6.56}, "in_HSE06": {"net_spin_moment_mu_B": 0, "atoms": [{"atom": "N286", "bonds_angstrom": {"Al189": 1.818, "Al211": 1.827, "Ga149": 1.839}, "bond_angles_degrees": [91.1, 113.5, 146.6], "iao_charge": -1.07}], "new_bonds_angstrom": {"Ga149–N286": 1.84, "Al189–N286": 1.82, "Al211–N286": 1.83}, "largest_move_of_a_host_atom_angstrom": {"within 5 Å": 0.15, "beyond": 0.08}, "localised_orbitals": [{"eV": 0.42, "spin": "both", "filling": 1.0, "share_on_the_near_atoms": 0.84, "largest_shares": {"N286": 0.51}}, {"eV": 1.7, "spin": "both", "filling": 1.0, "share_on_the_near_atoms": 0.95, "largest_shares": {"N286": 0.71}}], "included_correction_for_periodic_images_eV": 0.14, "near_atoms_angstrom": {"N286": [-0.09, -0.05, 0.0], "Al189": [0.32, -0.37, 1.74], "Ga149": [0.49, -0.09, -1.75], "Al211": [-0.95, 1.5, 0.45], "O267": [0.7, 1.54, 2.05], "O234": [2.12, -0.75, 1.64], "O165": [0.0, 2.87, -0.16], "O161": [-2.54, 1.31, -0.32], "N131": [-1.24, -0.56, -2.63], "O261": [0.03, -2.13, 2.13], "O246": [-1.49, -0.24, 2.62], "N134": [1.03, 1.67, -2.56], "O154": [2.7, 1.8, 0.05], "O160": [-1.71, -2.77, -0.24], "Al199": [-0.26, -3.18, 0.78], "Ga146": [-2.53, 0.77, -2.07], "Al276": [3.27, 0.29, 0.79]}}, "change of HSE06's formation energy in a cell of twice the area, eV": 0.0, "higher_forms_without_the_electronic_search": {"r²SCAN": [{"eV_higher": 0.63, "net_spin_moment_mu_B": 0, "new_bonds_angstrom": {"Ga149–N286": 1.93, "Al189–N286": 1.96, "Al199–N286": 1.95, "Al211–N286": 1.93}, "broken_bonds_angstrom": {"Al199–O272": 2.93}}]}}], "to_add_to_HSE06's_formation_energies_eV": {"with O from amorphous Al₂O₃ that is in equilibrium with the element Al": -5.0}, "agreement_of_the_functionals": {"formation_energies_of_one_sign": "7 of 7"}, "run_times": ["r²SCAN relaxation in our DFT code (285 atoms): 55 s on 16 vCPUs (AMD EPYC).", "search of the defect's forms with the learned potential PET-MAD, 2 runs (285 atoms): 228 to 364 s each on 16 vCPUs (AMD EPYC, Intel Xeon).", "r²SCAN single point with a search for lower states in our DFT code (285 atoms): 111 s on 16 vCPUs (AMD EPYC).", "r²SCAN rough single points on the proposed forms in our DFT code, 4 runs (285 atoms): 43 to 215 s each on 16 vCPUs (AMD EPYC, AMD EPYC 9755, Intel Xeon 6975P-C).", "r²SCAN relaxation in our DFT code, 43 runs (285 atoms): 12 to 42 s each on one H100.", "relaxations with a learned potential, and not DFT, 10 runs (285 atoms): 9 to 21 s each on one shared H100.", "r²SCAN single point with a search for lower states in our DFT code, 9 runs (285 atoms): 13 to 38 s each on one H100.", "HSE06 relaxation in our DFT code (285 atoms): 322 s on 16 vCPUs (AMD EPYC).", "HSE06 single point with a search for lower states in our DFT code (285 atoms): 36 s on one H200.", "HSE06 relaxation in our DFT code, 19 runs (285 to 570 atoms): 17 to 128 s each on one H100.", "HSE06 single point with a search for lower states in our DFT code, 17 runs (285 atoms): 37 to 111 s each on one H100.", "HISS single point with a search for lower states in our DFT code, 7 runs (285 atoms): 53 to 117 s each on one H100.", "HISS single point with a search for lower states in our DFT code (285 atoms): 59 s on one H200.", "TASK single point with a search for lower states in our DFT code, 7 runs (285 atoms): 13 to 28 s each on one H100.", "TASK single point with a search for lower states in our DFT code (285 atoms): 141 s on 16 vCPUs (AMD EPYC).", "HSE06 relaxation in our DFT code (570 atoms): 31 s on one H200."]}